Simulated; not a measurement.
{"formula": "Ba4CaF10", "space_group": "I4/m", "property": "infrared spectrum", "method": {"name": "r²SCAN, from the harmonic vibrations at Γ and the Born charges", "program": "dft", "known_error": "In our tests of r²SCAN on 200 measured infrared and Raman lines of 41 crystals, half of the frequencies were within 1.6% and nine in ten within 7%, soft ones worst, but no intensity was compared with a measurement."}, "notes": ["By symmetry, the optical modes are 5Ag + 6Bg + 5Eg, seen in Raman spectra alone; 5Au + 6Eu, seen in infrared spectra alone; and 4Bu, seen in neither.", "Only a few kinds of bond are examined in naming a mode's motion, so it may also stretch others.", "The lines are at their harmonic, transverse frequencies. Stability away from Γ wasn't calculated. Intensities are areas, averaged over directions and for a mole of the formula as it's written. A relative one has the largest as 100, and is null where symmetry forbids the line. Brackets give the direction of the field that is absorbed. Only the main shares of the kinetic energy are given.", "The remaining notes are on the crystal's structure and ground state.", "The gap of a halide in r²SCAN is typically 25 to 35% too narrow, by our tests."], "structure": {"cell": {"a": 9.548, "c": 6.061}, "sites": [["Ba", "8h", 0.2044, 0.3981, 0], ["Ca", "2a", 0, 0, 0], ["F", "4d", 0, 0.5, 0.25], ["F", "16i", 0.0938, 0.1874, 0.2326]], "relaxed_in": "r²SCAN", "starting_structure": "a calculated one from the Alexandria database"}, "values": {"infrared_active_lines": 11, "strongest_line_cm-1": 189, "its_intensity_km_per_mol": 1178, "total_intensity_km_per_mol": 3483, "highest_polar_longitudinal_frequency_cm-1": 365, "lines": [{"frequency_cm-1": 90, "symmetry": "Ag", "relative_intensity": null, "raman_active": true, "kinetic_energy": "Ba 95%"}, {"frequency_cm-1": 90, "symmetry": "Bg", "relative_intensity": null, "raman_active": true, "kinetic_energy": "Ba 95%"}, {"frequency_cm-1": 106, "symmetry": "Eu (⊥ c)", "relative_intensity": 0, "raman_active": false, "kinetic_energy": "Ba 86%"}, {"frequency_cm-1": 108, "symmetry": "Bu", "relative_intensity": null, "raman_active": false, "kinetic_energy": "Ba 68%, F 32%"}, {"frequency_cm-1": 108, "symmetry": "Eg", "relative_intensity": null, "raman_active": true, "kinetic_energy": "Ba 79%, F 21%"}, {"frequency_cm-1": 124, "symmetry": "Bu", "relative_intensity": null, "raman_active": false, "kinetic_energy": "F 75%, Ba 25%"}, {"frequency_cm-1": 138, "symmetry": "Bg", "relative_intensity": null, "raman_active": true, "kinetic_energy": "Ba 97%"}, {"frequency_cm-1": 141, "symmetry": "Ag", "relative_intensity": null, "raman_active": true, "kinetic_energy": "Ba 96%"}, {"frequency_cm-1": 155, "symmetry": "Eg", "relative_intensity": null, "raman_active": true, "kinetic_energy": "F 84%, Ba 16%"}, {"frequency_cm-1": 156, "symmetry": "Au (∥ c)", "relative_intensity": 3, "raman_active": false, "kinetic_energy": "F 68%, Ca 23%"}, {"frequency_cm-1": 177, "symmetry": "Eu (⊥ c)", "relative_intensity": 70, "raman_active": false, "kinetic_energy": "F 47%, Ba 34%, Ca 19%"}, {"frequency_cm-1": 177, "symmetry": "Bg", "relative_intensity": null, "raman_active": true, "kinetic_energy": "F 95%", "motion": "stretches Ca–F"}, {"frequency_cm-1": 177, "symmetry": "Bu", "relative_intensity": null, "raman_active": false, "kinetic_energy": "F 95%"}, {"frequency_cm-1": 179, "symmetry": "Eg", "relative_intensity": null, "raman_active": true, "kinetic_energy": "F 98%"}, {"frequency_cm-1": 181, "symmetry": "Au (∥ c)", "relative_intensity": 7, "raman_active": false, "kinetic_energy": "F 91%"}, {"frequency_cm-1": 188, "symmetry": "Au (∥ c)", "relative_intensity": 47, "raman_active": false, "kinetic_energy": "Ca 52%, F 47%", "motion": "stretches Ca–F"}, {"frequency_cm-1": 189, "symmetry": "Eu (⊥ c)", "relative_intensity": 100, "raman_active": false, "kinetic_energy": "Ca 54%, F 42%", "motion": "stretches Ca–F"}, {"frequency_cm-1": 190, "symmetry": "Au (∥ c)", "relative_intensity": 32, "raman_active": false, "kinetic_energy": "F 80%, Ba 15%"}, {"frequency_cm-1": 198, "symmetry": "Ag", "relative_intensity": null, "raman_active": true, "kinetic_energy": "F 94%"}, {"frequency_cm-1": 217, "symmetry": "Eg", "relative_intensity": null, "raman_active": true, "kinetic_energy": "F 97%"}, {"frequency_cm-1": 225, "symmetry": "Eu (⊥ c)", "relative_intensity": 15, "raman_active": false, "kinetic_energy": "F 93%"}, {"frequency_cm-1": 252, "symmetry": "Bu", "relative_intensity": null, "raman_active": false, "kinetic_energy": "F 98%"}, {"frequency_cm-1": 253, "symmetry": "Au (∥ c)", "relative_intensity": 10, "raman_active": false, "kinetic_energy": "F 89%"}, {"frequency_cm-1": 260, "symmetry": "Eg", "relative_intensity": null, "raman_active": true, "kinetic_energy": "F 100%"}, {"frequency_cm-1": 261, "symmetry": "Bg", "relative_intensity": null, "raman_active": true, "kinetic_energy": "F 100%"}, {"frequency_cm-1": 266, "symmetry": "Bg", "relative_intensity": null, "raman_active": true, "kinetic_energy": "F 97%"}, {"frequency_cm-1": 272, "symmetry": "Eu (⊥ c)", "relative_intensity": 12, "raman_active": false, "kinetic_energy": "F 92%"}, {"frequency_cm-1": 274, "symmetry": "Ag", "relative_intensity": null, "raman_active": true, "kinetic_energy": "F 99%"}, {"frequency_cm-1": 316, "symmetry": "Ag", "relative_intensity": null, "raman_active": true, "kinetic_energy": "F 98%", "motion": "stretches Ca–F"}, {"frequency_cm-1": 320, "symmetry": "Bg", "relative_intensity": null, "raman_active": true, "kinetic_energy": "F 99%"}, {"frequency_cm-1": 323, "symmetry": "Eu (⊥ c)", "relative_intensity": 0, "raman_active": false, "kinetic_energy": "F 96%"}]}, "ground_state": {"method": "r²SCAN", "program": "dft", "energy_above_hull_meV_per_atom": 31, "magnetic_order": "none"}, "notes_on_the_results": {"notes": ["The Born charges, as means over directions and each element's atoms, are 2.58 for Ba, 2.40 for Ca and −1.27 for F."]}, "run_times": {"this_property": ["r²SCAN DFPT Γ-point phonons, permittivity and Born charges with their ground state (15 atoms, 32 k-points, further k-points of its own for the field's response): 31 s on 16 vCPUs (AMD EPYC)."]}}